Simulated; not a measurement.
{"formula": "Ag4Si", "space_group": "P-42_1c", "property": "Bader charges", "method": {"name": "r²SCAN, with Bader's analysis of the density", "program": "our DFT code", "known_error": "In our tests on over 100 crystals, our DFT code's and VASP's mean charges of an element differed by 0.01 e in the median, and by about 0.3 e at most, in perchlorates, where our DFT code's match a calculation with all the electrons."}, "notes": ["A Bader charge is not an oxidation state: in a salt it's usually smaller, and in an alloy it also counts how the atoms share the space.", "Our own script averages the atoms' charges, and gives any maximum of the density on a bond between two like atoms of a non-metal or metalloid to those atoms.", "Electrons between the atoms, as in an electride, count as an atom's unless the density has a maximum there."], "values": {"mean_charges_e": {"Ag": -0.04, "Si": 0.18}, "mean_basin_volumes_Å3": {"Ag": 18.5, "Si": 14.0}}, "structure": {"cell": {"a": 5.522, "c": 5.761}, "sites": [["Ag", "8e", 0.1536, 0.2484, 0.3401], ["Si", "2a", 0, 0, 0]], "relaxed_in": "r²SCAN", "starting_structure": "a calculated one from the Alexandria database"}, "ground_state": {"method": "r²SCAN", "program": "our DFT code", "energy_above_hull_meV_per_atom": 107, "magnetic_order": "none"}, "run_times": {"this_property": ["Our DFT code, r²SCAN single point with Bader charges (10 atoms, 490 k-points): 59 s on 4 vCPUs (Intel Xeon)."]}}